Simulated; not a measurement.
{"formula": "Na3IrCl7", "space_group": "Cm", "property": "refractive index and optical absorption", "method": {"name": "r²SCAN+rVV10 by independent particles, moved to HSE06's gap, without excitons, local fields, phonons or spin–orbit coupling", "program": "dft", "known_error": "We have no test on magnets, and in our tests on 54 other crystals with direct gaps over 1.2 eV, it missed the refractive index measured below the gap by 3% on average."}, "notes": ["Spin–orbit coupling, which is left out, may change the gap and this spectrum.", "The onsets share the error of HSE06's gap. In our one test on a magnet of a 4d or 5d metal HSE06's gap was about 2 eV wider than the measured one, and in 44 magnetic insulators of 3d metals it missed by 0.7 eV on average.", "Coordinates of k are in the reciprocal axes of the conventional cell.", "The remaining notes are on the crystal's structure and ground state.", "The ground state's two gaps alone don't show whether spin–orbit coupling has inverted the bands.", "Without a U, the gap in r²SCAN+rVV10 of a compound with moments on an open d shell can be several times too narrow.", "The magnetic orders were compared without spin–orbit coupling, which is strong on Ir, and can change which is lowest.", "r²SCAN+rVV10 can choose the wrong magnetic order, or give one to a crystal that really has none."], "caution": "Some of these results are doubtful; see the notes after them.", "values": {"refractive_index_at_long_wavelengths": 1.84, "electronic_permittivity": 3.38, "refractive_index_at_589_nm": 2.2, "refractive_index_at_589_nm_by_polarisation": {"at 31° from c": 1.82, "along b": 2.1, "at 37° from a": 2.6}, "birefringence_at_long_wavelengths": 0.179, "birefringence_at_589_nm": 0.782, "abbe_number": null, "onset_of_direct_absorption_at_1_per_μm_eV": 1.43, "onset_above_band_gap_eV": 0.12, "onset_of_direct_absorption_at_10_per_μm_eV": 2.2, "direct_absorption_at_589_nm_per_μm": 0.013, "efficiency_of_an_ideal_solar_cell_0.5_μm_thick_by_direct_absorption_percent": 20.4}, "structure": {"cell": {"a": 10.625, "b": 8.454, "c": 6.64, "beta": 95.69}, "sites": [["Na", "2a", 0, 0, 0], ["Na", "4b", 0.1662, 0.273, 0.4752], ["Ir", "2a", 0.6604, 0, 0.975], ["Cl", "2a", 0.0669, 0, 0.3918], ["Cl", "2a", 0.5317, 0, 0.2441], ["Cl", "2a", 0.7934, 0, 0.7066], ["Cl", "4b", 0.0326, 0.3068, 0.8083], ["Cl", "4b", 0.2872, 0.3052, 0.1307]], "relaxed_in": "r²SCAN+rVV10", "starting_structure": "a calculated one from the Alexandria database"}, "ground_state": {"method": "r²SCAN+rVV10", "program": "dft", "energy_above_hull_meV_per_atom": 82, "magnetic_order": "ferromagnetic", "kind_of_order_is_decided_in_this_method": false}, "notes_on_the_results": {"notes": ["Every transition is moved up by 1.12 eV, which makes the least direct gap 1.36 eV, as in HSE06. The band gap in HSE06 is 1.31 eV, and without phonons nothing is absorbed between the two.", "The transition across r²SCAN+rVV10's least direct gap, at the zone-boundary point k = (1, 0, 0), is forbidden or nearly so: its Kane energy 2|p|²/m is under 0.01 eV. No transition at that point up to 3.0 eV higher has a mean Kane energy of 1 eV.", "Some polarisation reaches 1 per μm at 1.40 eV, but from 1.86 to 2.14 eV none does, and only at 2.19 eV do they all. The first polarisation lies at 18° from a and the last at 22° from c, 44° apart. In between, the strongest absorption falls back to 0.00 per μm, at 2.05 eV.", "Up to 8 eV, the mean ε₂, smoothed by 0.1 eV, has 5 peaks, of which the lowest in energy and the most prominent are 0.38 at 1.6 eV, 1.9 at 2.3 eV, 3.4 at 5.7 eV and 5.7 at 7.3 eV.", "Light of 589 nm lies above the direct gap, so the index there is the real part of a complex one, which we haven't tested and which can change fast with the wavelength. The mean index doesn't rise from 656 nm to 486, where it is 1.93 and 1.49, so it has no Abbe number.", "Sunlight (AM1.5G) offers 35.7 mA/cm² above the band gap of 1.31 eV, of which a film 500 nm thick on a mirror, with no reflection at its front, absorbs 22.1 by direct transitions. With only the radiative loss of a perfect absorber with that gap, a film's efficiency would be 20.4%. That is as uncertain as the absorption near the edge.", "The shift exceeds the gap that it corrects, so the strength of the absorption near the edge is uncertain. Where that absorption is strong, the index is uncertain too, even at long wavelengths. In a magnet one shift for all transitions is crude, and those within an ion's own shell, which colour many such crystals, are missing. If p, d or f levels of Ir form a band edge, spin–orbit coupling mixes them, which can brighten a weak or forbidden transition, though not one that parity forbids, and can shrink the spread between polarisations.", "A weaker band lies below the main absorption, and the onset at 1 per μm may be either's.", "The remaining notes are on the crystal's structure and ground state.", "The magnetic order is undecided, since the lowest states are too close to rank with confidence.", "The gap depends on the order: in r²SCAN+rVV10 and on the same k-points, another state, with opposed spins and no net moment, has a gap that is 0.13 eV wider.", "Spin–orbit coupling takes the ground state's largest spin moment from 0.54 to 0.35 μB."]}, "run_times": {"this_property": ["HSE06 single point with band energies (11 atoms, 36 k-points, bands at 3 k-points, spin-polarised): 62 s on 16 vCPUs (Intel Xeon).", "r²SCAN+rVV10 single point with independent-particle optics (11 atoms, 144 k-points, 36-point k-mesh for the optics, 106 bands, k·p interpolation between the k-points, spin-polarised): 57 s on 16 vCPUs (Intel Xeon).", "r²SCAN+rVV10 single point with independent-particle optics (11 atoms, 144 k-points, 1 k-point for the optics, 20 empty bands, spin-polarised): 65 s on 16 vCPUs (Intel Xeon).", "Together these used 49 vCPU-minutes."]}}